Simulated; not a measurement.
{"step": "Mo(CH2CHCH2)2* + O* → Mo(CH2CHCH2)(CH2CHCH)* + OH*", "face": "Mo(110)", "about": "Part of a network of reactions for the thermal atomic layer deposition of Mo on itself. The slab was cut from the crystal at rev-vdW-DF2's lattice (a = 3.149 Å), and is 6.7 Å thick, with its lowest 50% of atoms held. In rev-vdW-DF2's tests of this slab with Cl, CO and an adatom, a finer k-mesh than the energies' moved an energy of adsorption by up to 0.03 eV (1.5%), a wider cell (where the site was the same) by 0.02 eV (0.8%), and more held layers by 0.02 eV (0.9%), where the percentages are of those energies' mean size. ", "method": "Plane-wave PAW DFT in our DFT code. rev-vdW-DF2 made the structures and vibrations, from starts that learned potentials proposed, and r²SCAN+rVV10, optB88-vdW and RPBE are single points on those structures. optB88-vdW is close kin to rev-vdW-DF2, so their agreement shows little, and RPBE has no dispersion, so it binds large fragments too weakly. A star marks what is adsorbed. Each fragment is alone in its cell on a clean face, where a film that grows is crowded and rough. Energies are electronic, with no zero-point energy unless they say so. The slab is Mo64, with its lowest 32 atoms held, in a cell of 1.12 nm² by 25 Å, with a dipole correction. Its k-mesh is 2×2 shifted for structures and 3×3 for energies, which are extrapolated from a Gaussian smearing of 0.2 eV. Each energy had a search for lower electronic states. rev-vdW-DF2's also tested for a magnet, and the other methods have spin only where it found one. Reactants and products are each at their lowest found, and apart, from runs that aren't among those timed here.", "search": "The learned potential PET-MAD began 36 scans and 80 guesses with the bonds half made, and refined the lowest.", "known_errors": ["Against 9 binding energies of H, O and small molecules on Ru, Rh and Ir, derived from measurements, the mean absolute error was 0.33 eV (29% of the mean size) in rev-vdW-DF2, 0.49 (43%) in r²SCAN+rVV10, 0.33 (29%) in optB88-vdW and 0.29 (25%) in RPBE. In rev-vdW-DF2, all of them were too strong. RPBE's error is mostly that of NH₃ and two alkanes, which it binds too weakly or not at all. In rev-vdW-DF2, 7 differences between them of over 0.2 eV (0.61 on average) were 25% off, and 100% had the right sign. So rev-vdW-DF2 missed our pass mark (0.2 eV and 25%, with differences under 50% off and 85% right in sign). Trends between faces are barely tested. No measured case had a halogen, a precursor or a large ligand, or was on Mo or a compound.", "In all 26 whole reactions that were checked against tabulated enthalpies (of metal halides, carbonyls and RuO₄), all four methods put the way from the gaseous precursor to the film too far uphill, by a mean 1.6 to 1.9 eV a molecule (47% to 57% of the mean size). Their spread doesn't show this error, and how it's shared among the steps is unknown.", "A random 162 steps were searched again on PET-MAD alone, about three times as hard and from another seed. In rev-vdW-DF2 its top was over 0.1 eV lower (about 14% of a typical barrier) in 24, and that much higher in 11. Only 10 of the lower ones were converged saddles that lead to the products, and those were at most 0.5 eV lower.", "As a test of the program alone, VASP made r²SCAN+rVV10 single points on the same structures for 1099 steps of smaller fragments without spin. Its barriers differed from our DFT code's by a mean 0.004 eV (0.6% of their mean size), and by at most 0.03."], "outcome": "Its barrier is unknown, which doesn't show that the step is slow. The search with the potential found no path from these reactants to these products.", "reaction_energy_eV": {"rev-vdW-DF2": 1.09, "r²SCAN+rVV10": 1.13, "optB88-vdW": 1.02, "RPBE": 0.84, "range": "0.29 eV, 28% of their mean size (0.11 eV without RPBE)", "signs": "agree"}, "run_times": ["a search for a fragment's poses with the learned potential PET-MAD (81 atoms): 335 s on 16 vCPUs (Intel Xeon).", "a search for a step's saddles with the learned potential PET-MAD (82 atoms): 927 s on 16 vCPUs (AMD EPYC)."]}